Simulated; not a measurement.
{"formula": "Y4CoGa12", "space_group": "Im-3m", "property": "electric field gradients and quadrupole couplings", "method": {"name": "r²SCAN", "program": "dft", "known_error": "In our tests on 74 crystals, 83 quadrupole couplings of various elements lay typically 10% from the measured ones, and within 25% four times in five, though small ones can be far off."}, "notes": ["The gradients are for atoms at rest. Vzz is the tensor's principal value of largest size. A coupling is the size of eQVzz/h, for the isotope's tabulated quadrupole moment Q (Stone, IAEA, INDC(NDS)-0833, 2021). A site's number counts its element's sites in the structure's order.", "The remaining notes are on the crystal's structure and ground state.", "r²SCAN puts the magnetic metals Cr, Fe and Co too low in energy beside many of their compounds, so one that has been made can seem unstable, most of all where that element is among its competing phases."], "caution": "Some of these results are doubtful; see the notes after them.", "values": {"sites": {"Y": {"Vzz_1e21_V_per_m2": 3.58, "asymmetry": 0.0}, "Co": {"Vzz_1e21_V_per_m2": 0.0}, "Ga1": {"Vzz_1e21_V_per_m2": 6.78, "asymmetry": 0.0, "Vzz_axis": "along ⟨100⟩", "isotope": "69Ga", "quadrupole_coupling_size_MHz": 28.0, "highest_NQR_line_MHz": 14.0}, "Ga2": {"Vzz_1e21_V_per_m2": -1.82, "asymmetry": 0.0, "Vzz_axis": "along ⟨100⟩ (towards a neighbouring Co)", "isotope": "69Ga", "quadrupole_coupling_size_MHz": 7.53, "highest_NQR_line_MHz": 3.76}}}, "structure": {"cell": {"a": 8.515}, "sites": [["Y", "8c", 0.25, 0.25, 0.25], ["Co", "2a", 0, 0, 0], ["Ga", "12d", 0.25, 0, 0.5], ["Ga", "12e", 0.2837, 0, 0]], "relaxed_in": "r²SCAN", "starting_structure": "a calculated one from the Alexandria database"}, "ground_state": {"method": "r²SCAN", "program": "dft", "energy_above_hull_meV_per_atom": 29, "magnetic_order": "none"}, "notes_on_the_results": {"notes": ["By Löwdin's projections, Ga1's p orbital along the axis of Vzz holds 0.58 electrons, and the two across it 0.75 each on average; Ga2's p orbital along the axis of Vzz holds 0.71 electrons, and the two across it 0.71 each on average. These counts move charge from anions to cations, so they compare only between sites with like neighbours, and to about 0.03 electron. In our tests an imbalance of under 0.2 electron followed the gradient poorly.", "At Y, a coarser mesh of k-points may change the gradient by up to a quarter, or by 0.04 × 10²¹ V/m² where it is small."]}, "run_times": {"this_property": ["r²SCAN single point with electric field gradients (17 atoms, 9×9×9 k-mesh): 19 s on 16 vCPUs (AMD EPYC).", "r²SCAN single point with electric field gradients (17 atoms, 7×7×7 k-mesh): 20 s on 4 vCPUs (AMD EPYC).", "r²SCAN single point (17 atoms, 9×9×9 k-mesh): 18 s on 16 vCPUs (AMD EPYC).", "Together these used 11 vCPU-minutes."]}}